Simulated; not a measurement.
{"formula": "Ba4SnSbO", "space_group": "Cmcm", "property": "a calculation that gave no result", "of": {"calculation": "a calculation of field gradients", "settings": {"element": "Sb", "spin_orbit": false}}, "method": {"name": "a calculation of field gradients, for the crystal as relaxed in r²SCAN+rVV10", "program": "dft"}, "caution": "The crystal's structure or ground state is in some doubt; see the notes after the results.", "structure": {"cell": {"a": 7.463, "b": 18.299, "c": 7.451}, "sites": [["Ba", "4c", 0, 0.0747, 0.25], ["Ba", "4c", 0, 0.4145, 0.25], ["Ba", "8d", 0.25, 0.25, 0], ["Sn", "4c", 0, 0.6129, 0.25], ["Sb", "4c", 0, 0.8859, 0.25], ["O", "4c", 0, 0.262, 0.25]], "relaxed_in": "r²SCAN+rVV10", "starting_structure": "a calculated one from the Alexandria database"}, "ground_state": {"method": "r²SCAN+rVV10", "program": "dft", "energy_above_hull_meV_per_atom": 82, "magnetic_order": "ferromagnetic", "kind_of_order_is_decided_in_this_method": false}, "notes_on_the_results": {"notes": ["The electrons settled in another state when they were calculated again.", "The remaining notes are on the crystal's structure and ground state.", "The magnetic order is undecided, since the lowest states are too close to rank with confidence. DFT often gives a metal weak moments that the real one lacks, so this one's may not be real.", "The moments vanish in a run with spin–orbit coupling, so the magnetic order that is given may exist only without it."]}, "run_times": {"this_calculation": ["r²SCAN+rVV10 single point with electric field gradients, 2 runs (14 atoms, 420 k-points, spin-polarised): 2.6 to 4.0 min each on 16 vCPUs (Intel Xeon)."]}}